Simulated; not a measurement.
{"formula": "Ba3Al4O9", "space_group": "P-1", "property": "point defect", "of": {"defect": "Cr on Al's site", "site": ["Al", "2i", 0.2607, 0.7221, 0.433]}, "method": {"name": "r²SCAN supercell at one k-point, searched from several starting structures in PBEsol, relaxed in VASP, given its energies by single points in our DFT code, corrected for its size, and set against HSE06's band edges", "program": "VASP 6.6.1 for the supercells' structures, with our DFT code for their energies, our DFT code for the band edges and the permittivity, our DFT code for the search for higher spins, and pydefect 0.10.1 for the correction", "known_error": "Twenty-nine levels of Ti to Cu, nearly all in tetrahedral semiconductors, were 0.2 eV from measured ones on average, but both in gaps of over 3.5 eV were 0.8 too high; formation energies were 0.5 eV off for Schottky and Frenkel pairs, nearly all in halides, and a like calculation of neutral oxygen vacancies was 0.8 eV off. All those tests but the oxygen vacancies' had VASP's energies for the supercells, and not our DFT code's. For those energies the cells weren't relaxed again in our DFT code, which would usually change the energies only slightly. A capture's relaxation and emission peak are more sensitive to that."}, "notes": ["The remaining notes are on the crystal's structure and ground state.", "The gap in r²SCAN is typically 20 to 30% too narrow, by our tests."], "values": {"host_band_gap_eV": 5.42, "stable_charges": null, "transition_levels": [{"charges": "+3/+2", "above_valence_band_eV": null, "below_conduction_band_eV": null}, {"charges": "+2/+1", "above_valence_band_eV": 1.29, "below_conduction_band_eV": 4.13}, {"charges": "+1/0", "above_valence_band_eV": 3.63, "below_conduction_band_eV": 1.79}, {"charges": "0/-1", "above_valence_band_eV": 4.51, "below_conduction_band_eV": 0.91}, {"charges": "-1/-2", "above_valence_band_eV": 5.21, "below_conduction_band_eV": 0.21}], "formation_energy_with_fermi_level_at_valence_band_top_eV": {"+3": null, "+2": -3.51, "+1": -2.22, "0": 1.41, "-1": 5.92, "-2": 11.12}, "formation_energy_with_fermi_level_in_mid_gap_eV": 0.49, "growth_for_these_energies": {"favours_the_defect": "most", "chemical_potentials_from_elements_at_0_K_eV": {"Cr": 0.0, "Al": -2.46}, "in_equilibrium_with": ["solid Ba₄Al₂O₇ from the Materials Project", "solid BaCr₂O₄ from the Materials Project"]}, "unpaired_electrons": {"+3": 0, "+2": 1, "+1": 2, "0": 3, "-1": 4, "-2": 5}, "capture_of_a_carrier": {"charge_before": 0, "captures": "hole", "zero_phonon_line_eV": 3.63, "relaxation_energy_eV": 1.45, "mean_phonon_energy_meV": 71, "huang_rhys_factor": null, "classical_barrier_to_nonradiative_capture_eV": null, "emission_peak_if_radiative_eV": 2.18, "emission_width_at_300_K_eV": 0.81}}, "structure": {"cell": {"a": 6.934, "b": 8.154, "c": 9.764, "alpha": 85.05, "beta": 73.61, "gamma": 73.7}, "sites": [["Ba", "2i", 0.0485, 0.0545, 0.1945], ["Ba", "2i", 0.1764, 0.5607, 0.1523], ["Ba", "2i", 0.3032, 0.2176, 0.4627], ["Al", "2i", 0.2607, 0.7221, 0.433], ["Al", "2i", 0.3338, 0.5581, 0.7323], ["Al", "2i", 0.414, 0.1848, 0.8057], ["Al", "2i", 0.4339, 0.8225, 0.9112], ["O", "2i", 0.0386, 0.7902, 0.371], ["O", "2i", 0.2044, 0.6995, 0.6196], ["O", "2i", 0.2317, 0.382, 0.7913], ["O", "2i", 0.2809, 0.0292, 0.8796], ["O", "2i", 0.2953, 0.6813, 0.8825], ["O", "2i", 0.3101, 0.2308, 0.1939], ["O", "2i", 0.3985, 0.5183, 0.3546], ["O", "2i", 0.4162, 0.7982, 0.0947], ["O", "2i", 0.4236, 0.8656, 0.3731]], "relaxed_in": "r²SCAN", "starting_structure": "a guess, made by putting other elements into another crystal's structure, and relaxing or resizing it with learned potentials"}, "ground_state": {"method": "r²SCAN", "program": "our DFT code", "energy_above_hull_meV_per_atom": 0, "magnetic_order": "none"}, "notes_on_the_results": {"notes": ["Charges from +3 to −3 were calculated, in a supercell of 96 atoms whose images lie 12.1 Å apart. There, at one mean-value k-point, away from Γ, VASP relaxed 46 defect structures with PBEsol, and then, with r²SCAN, the best at each charge that the defect held. A relaxation stops, often at its first step in the second functional, once it is predicted to gain under 4 meV more in the first or 8 meV in the second, and that gain is counted. One that runs out of steps may have up to 50 meV left. The size correction (after Kumagai and Oba) uses a static permittivity of 8.7 to 10.1 by axis. Of three sites it is on the one that is lowest at a charge of +3, by 0.59 and 0.80 eV in PBEsol. Its other charges were started only there, and on another site its levels may differ. Of the four sites that Al has, only three were calculated.", "Aligned by the mean electrostatic potential, HSE06's valence-band top lies 0.78 eV below r²SCAN's, and its conduction-band bottom 0.24 eV above r²SCAN's, whose gap is 4.40 eV with the supercell's settings. Unless it is said below, a deep level stays put while those edges move, so its depth changes by that edge's shift.", "The formation energies and levels are from single points in our DFT code with r²SCAN, at the same k-point, on the structures that VASP relaxed: the perfect cell's and the defect's at charges of +3, +2, +1, 0, −1, −2 and −3. The elements' energies are our DFT code's too, as the chemical potentials are. The structures, the spins, the orbitals that decide which states count and the relaxation that follows a capture are VASP's. So are r²SCAN's own gap and band edges above, and the energy by which the perfect crystal traps a carrier, which therefore compares only roughly with the energies here.", "At a charge of +3, it has 4 O at 1.62 to 1.67 Å, where Al had 4 O at 1.74 to 1.80 Å. At a charge of +2, with one unpaired electron and 92% of the atoms' spin on one Cr, it has 4 O at 1.65 to 1.74 Å, where Al had 4 O at 1.74 to 1.80 Å. At a charge of +1, with two unpaired electrons and 95% of the atoms' spin on one Cr, it has 4 O at 1.72 to 1.81 Å, where Al had 4 O at 1.74 to 1.80 Å. At a charge of 0, with three unpaired electrons and 95% of the atoms' spin on one Cr, it has 4 O at 1.82 to 1.92 Å, where Al had 4 O at 1.74 to 1.80 Å. At a charge of −1, with four unpaired electrons and 94% of the atoms' spin on one Cr, it has 4 O at 1.90 to 2.13 Å, where Al had 4 O at 1.74 to 1.80 Å, and lies 0.3 Å off the site, and one O atom has moved 0.8 Å off its site.", "Where a closed shell's last filled and first empty orbitals lay close in energy and were at least partly localised, our DFT code relaxed it in r²SCAN both without spin and as a triplet. For the charge of +3, where they lay 0.21 eV apart, the triplet puts a hole into the valence band, and so isn't counted as a state of the defect; its total energy is 0.30 eV higher than the closed shell's. No state with opposed spins and no net moment was sought.", "At a charge of 0 the defect can capture a hole from the valence-band top, which frees 3.63 eV. The atoms then move, by 3.6 amu^½ Å in mass-weighted distance, and give 1.45 eV to phonons, so the emission peaks at 2.18 eV. Of that relaxation, 0.38 eV is the correction for the cell's size, mostly for the ions' polarisation beyond it. The motion and its forces are only those within the cell. By the forces that set off that motion, the phonons' mean energy is 71 meV. That makes the band 0.75 eV wide at half its height in the cold, and 0.81 eV at 300 K. The classical barrier to capture and the Huang–Rhys factor are too sensitive to the small forces that were left on the initial structure to be given. Any error in HSE06's gap passes into these energies. Stiff modes rule the phonons' mean energy, so a Huang–Rhys factor made from it would be a lower bound. This isn't the light of a transition within Cr's own d or f shells, which wasn't calculated. The hole is taken from its band's edge, though by this method it first traps itself in this crystal, by 0.79 eV, which would lower the zero-phonon line by as much. In our tests in GaN, this method's emission peaks were 0.15 to 0.9 eV too low.", "At a charge of +3, +1 and 0 at least one starting structure didn't settle, or rearranged the whole cell, and is left out. Where Cr has a partly filled d or f shell, its levels are less sure, since r²SCAN misplaces such a shell. That near the conduction-band bottom, and at so high a charge, (−1/−2) may not lie in the gap at all, given the error of the correction for the cell's size.", "This method gives each carrier all of its band edge's move from r²SCAN to HSE06, or none of it, though a carrier may really take a part. Carriers that several atoms near the defect share are given none, which may leave the calculated state too low at a charge of +3 and +2. Carriers in a wide orbital are given all of it, which raises the calculated state by 0.2 eV at a charge of −3, and may be too much. So the energy at a charge of +3 or −3 turns on that, and isn't settled. That leaves the list of stable charges and the level (+3/+2) unsettled.", "These numbers aren't settled, and are only for information. The charges that came out stable are +3, +2, +1, 0, −1 and −2. With the Fermi level at the valence-band top, the formation energy came out at −3.69 eV at a charge of +3 and 17.50 eV at −3. Counted from the valence-band top, the runs put the level (+3/+2) at 0.18 eV.", "O₂ is taken as no richer than at 1000 K and 1 bar, and all else is at 0 K. With the Fermi level less than 2.22 eV above the valence-band top its energy is below zero, so it would form until it had pushed the Fermi level back.", "The size correction reaches 1.9 eV, so the energy at a charge of +3 is less sure. The level (−1/−2) lies inside r²SCAN's own conduction band, and would leave the gap if it moved with that edge to HSE06's. By this method, the last hole at a charge of +3 is bound hardly more deeply, if at all, than one that traps itself in the perfect crystal, which gains 0.79 eV with its self-interaction avoided. So it may belong or pass to the host, and that charge may not be stable. By this method, the last electron at a charge of −2 is bound hardly more deeply, if at all, than one that traps itself in the perfect crystal, which gains perhaps 0.26 eV with its self-interaction avoided. So it may belong or pass to the host, and that charge may not be stable. Its structure at a charge of −2 isn't described here, and may differ by bonds that are broken or made. Only the nearest neighbours are listed, so longer bonds may be left out. HSE06 often makes so wide a gap too narrow, by a few tenths of an eV or, in the widest, by over 2 eV, so levels may lie further from one edge or both than is given, and one just inside the true gap may be missed. The edges' error also passes into the formation energies of charged states, and of those with a shallow or localised carrier."]}, "run_times": {"this_property": ["Our DFT code, r²SCAN single point (32 atoms, 24 k-points): 9 s on 16 vCPUs (AMD EPYC).", "Our DFT code, r²SCAN single point, 8 runs (96 atoms, 1 k-point): from 48 s to 2.9 min (spin-polarised, charged cell) on 4 vCPUs (Intel Xeon), summing to 17 min.", "Our DFT code, HSE06 single point with band energies (32 atoms, 12 k-points, bands at 1 k-point): 2.8 min on 16 vCPUs (AMD EPYC).", "Our DFT code, r²SCAN single point with band energies (32 atoms, 48 k-points, bands at 4 k-points): 15 s on 16 vCPUs (AMD EPYC).", "Our DFT code, r²SCAN DFPT Γ-point phonons, permittivity and Born charges with their ground state (32 atoms, 24 k-points, further k-points of its own for the field's response): 89 s on 16 vCPUs (AMD EPYC).", "pydefect, finite-size charge corrections, 43 runs: 2 to 3 s each on 4 vCPUs, summing to 1.8 min.", "Our DFT code, r²SCAN relaxation of a supercell's atoms, to compare its spins, 2 runs (96 atoms, 1 k-point): 97 s (3 steps) and 8.9 min (spin-polarised, 5 steps) on 4 vCPUs (Intel Xeon).", "Its runs, timed or not, include those on the perfect crystal, and any on an element, but not those behind its hull of competing phases."]}}